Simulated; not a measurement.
{"formula": "Mn2Pt4Zn3", "space_group": "C2/m", "property": "Bader charges", "method": {"name": "r²SCAN, with Bader's analysis of the density", "program": "our DFT code", "known_error": "In our tests on over 100 crystals, our DFT code's and VASP's mean charges of an element differed by 0.01 e in the median, and by about 0.3 e at most, in perchlorates, where our DFT code's match a calculation with all the electrons."}, "notes": ["Sites are numbered by element in the order of the structure's list, and are given only where an element's atoms differ by 0.05 e or more.", "A Bader charge is not an oxidation state: in a salt it's usually smaller, and in an alloy it also counts how the atoms share the space.", "Our own script averages the atoms' charges, and gives any maximum of the density on a bond between two like atoms of a non-metal or metalloid to those atoms.", "Electrons between the atoms, as in an electride, count as an atom's unless the density has a maximum there.", "The values leave out spin–orbit coupling.", "The remaining notes are on the crystal's structure and ground state.", "r²SCAN can give a metal moments that are too large, or that the real one lacks, and can choose the wrong order."], "values": {"mean_charges_e": {"Mn": 0.99, "Pt": -0.86, "Zn": 0.49}, "charges_of_unlike_sites_e": {"Pt1": -0.92, "Pt2": -0.8, "Zn1": 0.59, "Zn2": 0.44}, "mean_basin_volumes_Å3": {"Mn": 10.2, "Pt": 19.0, "Zn": 11.2}}, "structure": {"cell": {"a": 8.227, "b": 3.971, "c": 8.198, "beta": 103.72}, "sites": [["Mn", "4i", 0.3252, 0, 0.7789], ["Pt", "4i", 0.0148, 0, 0.331], ["Pt", "4i", 0.336, 0, 0.1118], ["Zn", "2a", 0, 0, 0], ["Zn", "4i", 0.3422, 0, 0.4454]], "relaxed_in": "r²SCAN", "starting_structure": "a calculated one from the Alexandria database"}, "ground_state": {"method": "r²SCAN", "program": "our DFT code", "energy_above_hull_meV_per_atom": 50, "magnetic_order": "antiferromagnetic"}, "run_times": {"this_property": ["Our DFT code, r²SCAN single point with Bader charges (18 atoms, 405 k-points, spin-polarised): 65 s on 16 vCPUs (AMD EPYC)."]}}